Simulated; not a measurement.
{"formula": "HfSb", "space_group": "P2_13", "property": "orbital make-up of the electronic states", "method": {"name": "r²SCAN, with Löwdin's projections of the states", "program": "our DFT code", "known_error": "In our tests on 61 crystals, our DFT code and VASP agreed within 0.05 eV on a centre and 1 point on a share nine times in ten, but another choice of orbitals often changes a share by 10 to 60% of itself, and typically moves a centre by 0.1 eV, or by 0.3 for an early metal's d and 0.7 for a metal's p."}, "notes": ["Our DFT code projects the states on free atoms' orbitals, made orthogonal by Löwdin's method, and our own script averages over energy, so counts and shares are approximate.", "A shell's centre is the mean energy of the middle 80% of its filled states, over all its element's atoms, and its marks are the means around their 10% and 90% points. Its count includes its share of the bonds, so a formally empty shell has one too.", "Energies are from the Fermi level, and states are counted down to −17 eV. A shell may have gaps between its marks, so its centre is a mean and needn't be a level. Weight in a distant band can pull a mark far out, and the centre too.", "Densities of states are of both spins, and are converged to about 5%, except beside narrow peaks and in dips. Those at the Fermi level are averaged over about 0.1 eV, so beside a steep edge they take in its tail.", "The rest of the states lies in shells that aren't named, such as most elements' outer s, or in no orbital, as between the atoms. Most metals' empty p shells aren't projected on, so their neighbours' counts and shares take in part of that weight.", "These states are calculated without spin–orbit coupling, which would split Hf 5d and Sb 5p.", "The remaining notes are on the crystal's structure and ground state.", "A real form can lie above another if it is made at high pressure or temperature. DFT can also misrank two forms, as r²SCAN puts rutile above anatase, and hcp Co above bcc."], "values": {"filled_shells": {"Hf 5d": {"electrons_per_atom": 3.2, "centre_eV": -2.39, "lower_mark_eV": -7.3, "upper_mark_eV": -0.5}, "Sb 5s": {"electrons_per_atom": 1.5, "centre_eV": -10.08, "lower_mark_eV": -11.7, "upper_mark_eV": -5.9}, "Sb 5p": {"electrons_per_atom": 3.5, "centre_eV": -3.61, "lower_mark_eV": -6.5, "upper_mark_eV": -1.4}}, "states_at_the_fermi_level_per_eV_per_atom": 0.4, "mean_states_per_eV_per_atom_in_ranges_from_the_fermi_level": {"−1.5 to 0 eV": 0.6, "−0.3 to 0 eV": 0.41, "0 to 0.3 eV": 0.35, "0 to 1.5 eV": 0.51}, "shares_at_the_fermi_level_percent": {"Hf 5d": 76, "Sb 5p": 16, "Sb 5s": 2, "the rest": 6}, "states_at_the_fermi_level_per_eV_per_atom_of_its_element": {"Hf 5d": 0.6, "Sb 5s": 0.016, "Sb 5p": 0.13}}, "structure": {"cell": {"a": 5.611}, "sites": [["Hf", "4a", 0.106, 0.106, 0.106], ["Sb", "4a", 0.4068, 0.4068, 0.4068]], "relaxed_in": "r²SCAN", "starting_structure": "a calculated one from the Materials Project"}, "ground_state": {"method": "r²SCAN", "program": "our DFT code", "energy_above_hull_meV_per_atom": 12, "magnetic_order": "none"}, "notes_on_the_results": {"notes": ["Within 1.5 eV of the Fermi level the density of states, per eV and atom and averaged over about 0.1 eV, is highest (0.94) at −1.45 eV. It stays above half of that from −2.12 to −0.53 eV. Within 1.5 eV of the Fermi level it is lowest (0.31) at +0.25 eV.", "The remaining notes are on the crystal's structure and ground state.", "The crystal lies 12 meV per atom above another structure of this formula, one from the Materials Project in space group Cmcm."]}, "run_times": {"this_property": ["Our DFT code, r²SCAN single point with density of states (8 atoms, 7×7×7 k-mesh, 12×12×12 k-mesh for the density of states): 91 s on 4 vCPUs (AMD EPYC)."]}}